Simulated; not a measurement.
{"material": "amorphous Ti₀.₇Ba₀.₃O₁.₄₆N₀.₁₆ on GaN", "family": "amorphous insulators on GaN and silicon carbide", "design": {"channel": "GaN", "host": "Ti", "guest": "Ba", "share": 0.3, "nitrogen": 0.1}, "what": "one periodic stack of amorphous Ti₀.₇Ba₀.₃O₁.₄₆N₀.₁₆ and GaN(0001), with two interfaces", "formula": "Ba12Ga120Ti28H18N128O65", "method": "Quenched from the melt with the learned potential PET-MAD, and partly relaxed in r²SCAN with the channel's inner planes held. The barriers use this stack's line-up, HSE06 edges for the channel, and dielectric-dependent PBE0 edges for the vibrating glass. The channel is two mirrored halves, whose backs are capped with hydrogen and face each other across a gap.", "check_against_measurements": {"summary": "Barriers for holes were compared with 18 photoemission values from three groups, mostly of simple oxides on GaN. A change of insulator within one group's values was 0.63 eV off, against 1.03 eV for predicting no change, but among the metal oxides alone it was hardly better than predicting no change. Barriers for electrons failed the same check (1.6 eV off, no better than no change), and oxynitrides, the interface's own dipole and the other properties are unchecked.", "properties": {"barrier for holes": {"bar": "missed, with an error in a change of 0.63 eV, where 0.5 was allowed and predicting no change gives 1.03", "least_change_taken_as_resolved": "0.65 eV"}}, "failed": {"barrier for electrons": "an error in a change of 1.63 eV, against a bar of 0.50 and 1.60 for predicting no change"}}, "known_limit": "Against 12 measured cases on GaN and SiC, ten of this method's conduction edges were within about 0.8 eV, as often high as low. MgO's was about 3 eV too low, and that of an oxide of Al and Ti 1.5 eV too high. So a change in the barrier for electrons between insulators was no better than predicting none.", "caveats": ["By our own rule, a cell is partly crystallised if its cations' strongest Bragg peak is over half a perfect crystal's. Glassy ones have 0.15 to 0.4 of it, and some lie between.", "The hybrid's gaps of these glasses can miss those of real films by about 2 eV either way. Silica's is 9.9 eV against a measured 8.9 (Afanas'ev and Stesmans, 2000), and MgO's barriers on GaN are 2.3 eV for holes and 0.1 for electrons, against a measured 1.2 and 2.8 (Supardan and colleagues, 2019)."], "against_photoemission": "This very pair wasn't compared. In the check's TiO₂ on GaN, the insulator's conduction edge over the channel's valence edge is 0.53 eV above one group's measured value, and the barrier for holes is 0.34 eV above one group's measured value. Nitrogen moves the valence edge, and this design may miss by another amount.", "quench_ps": 13.8, "partly_crystallised": false, "strongest_bragg_peak_of_the_cations": 0.152, "barriers_ev": {"electrons": 1.651, "holes": -0.152}, "r2scan_gap_at_one_k_point_ev": 1.511, "largest_force_left_ev_angstrom": 0.086, "structure_from_learned_potential": {"lattice_angstrom": [[9.567, 5.524, 0.0], [-9.567, 5.524, 0.0], [0.0, 0.0, 47.448]], "sites_fractional": [["Ga", 0.9963, 0.499, 0.5917], ["Ga", 0.1638, 0.8293, 0.5885], ["Ga", 0.9946, 0.9973, 0.5899], ["Ga", 0.1619, 0.3303, 0.5884], ["Ga", 0.3287, 0.661, 0.5899], ["Ga", 0.3231, 0.1583, 0.593], ["Ga", 0.5002, 0.5005, 0.5912], ["Ga", 0.6609, 0.8319, 0.5934], ["Ga", 0.4919, 0.9975, 0.5929], ["Ga", 0.6619, 0.3298, 0.5844], ["Ga", 0.8293, 0.673, 0.5939], ["Ga", 0.83, 0.1655, 0.592], ["N", 0.1623, 0.661, 0.5764], ["N", 0.3298, 0.9998, 0.5773], ["N", 0.1634, 0.1631, 0.5769], ["N", 0.3317, 0.4965, 0.5768], ["N", 0.494, 0.8316, 0.5784], ["N", 0.492, 0.3267, 0.5789], ["N", 0.6646, 0.6682, 0.5777], ["N", 0.8274, 0.9982, 0.578], ["N", 0.662, 0.1632, 0.5772], ["N", 0.8281, 0.5023, 0.5792], ["N", 0.9964, 0.8303, 0.5776], ["N", 0.994, 0.332, 0.5778], ["Ga", 0.1667, 0.666, 0.5359], ["Ga", 0.334, 0.0009, 0.5365], ["Ga", 0.1664, 0.1656, 0.5362], ["Ga", 0.3334, 0.5, 0.536], ["Ga", 0.4998, 0.8333, 0.5371], ["Ga", 0.4968, 0.3324, 0.5363], ["Ga", 0.667, 0.6677, 0.537], ["Ga", 0.8319, 0.9992, 0.5369], ["Ga", 0.6662, 0.1643, 0.5359], ["Ga", 0.8347, 0.5028, 0.5365], ["Ga", 0.9992, 0.8328, 0.5365], ["Ga", 0.9987, 0.333, 0.5365], ["N", 0.0, 0.5, 0.5231], ["N", 0.1667, 0.8333, 0.5231], ["N", 0.0, 0.0, 0.5231], ["N", 0.1667, 0.3333, 0.5231], ["N", 0.3333, 0.6667, 0.5231], ["N", 0.3333, 0.1667, 0.5231], ["N", 0.5, 0.5, 0.5231], ["N", 0.6667, 0.8333, 0.5231], ["N", 0.5, 0.0, 0.5231], ["N", 0.6667, 0.3333, 0.5231], ["N", 0.8333, 0.6667, 0.5231], ["N", 0.8333, 0.1667, 0.5231], ["Ga", 0.0, 0.5, 0.4819], ["Ga", 0.1667, 0.8333, 0.4819], ["Ga", 0.0, 0.0, 0.4819], ["Ga", 0.1667, 0.3333, 0.4819], ["Ga", 0.3333, 0.6667, 0.4819], ["Ga", 0.3333, 0.1667, 0.4819], ["Ga", 0.5, 0.5, 0.4819], ["Ga", 0.6667, 0.8333, 0.4819], ["Ga", 0.5, 0.0, 0.4819], ["Ga", 0.6667, 0.3333, 0.4819], ["Ga", 0.8333, 0.6667, 0.4819], ["Ga", 0.8333, 0.1667, 0.4819], ["N", 0.1667, 0.6667, 0.4684], ["N", 0.3333, 1.0, 0.4684], ["N", 0.1667, 0.1667, 0.4684], ["N", 0.3333, 0.5, 0.4684], ["N", 0.5, 0.8333, 0.4684], ["N", 0.5, 0.3333, 0.4684], ["N", 0.6667, 0.6667, 0.4684], ["N", 0.8333, 1.0, 0.4684], ["N", 0.6667, 0.1667, 0.4684], ["N", 0.8333, 0.5, 0.4684], ["N", 0.0, 0.8333, 0.4684], ["N", 1.0, 0.3333, 0.4684], ["Ga", 0.1667, 0.6667, 0.4271], ["Ga", 0.3333, 1.0, 0.4271], ["Ga", 0.1667, 0.1667, 0.4271], ["Ga", 0.3333, 0.5, 0.4271], ["Ga", 0.5, 0.8333, 0.4271], ["Ga", 0.5, 0.3333, 0.4271], ["Ga", 0.6667, 0.6667, 0.4271], ["Ga", 0.8333, 1.0, 0.4271], ["Ga", 0.6667, 0.1667, 0.4271], ["Ga", 0.8333, 0.5, 0.4271], ["Ga", 0.0, 0.8333, 0.4271], ["Ga", 1.0, 0.3333, 0.4271], ["N", 0.0, 0.5, 0.4136], ["N", 0.1667, 0.8333, 0.4136], ["N", 0.0, 0.0, 0.4136], ["N", 0.1667, 0.3333, 0.4136], ["N", 0.3333, 0.6667, 0.4136], ["N", 0.3333, 0.1667, 0.4136], ["N", 0.5, 0.5, 0.4136], ["N", 0.6667, 0.8333, 0.4136], ["N", 0.5, 0.0, 0.4136], ["N", 0.6667, 0.3333, 0.4136], ["N", 0.8333, 0.6667, 0.4136], ["N", 0.8333, 0.1667, 0.4136], ["Ga", 0.0, 0.5, 0.3724], ["Ga", 0.1667, 0.8333, 0.3724], ["Ga", 0.0, 0.0, 0.3724], ["Ga", 0.1667, 0.3333, 0.3724], ["Ga", 0.3333, 0.6667, 0.3724], ["Ga", 0.3333, 0.1667, 0.3724], ["Ga", 0.5, 0.5, 0.3724], ["Ga", 0.6667, 0.8333, 0.3724], ["Ga", 0.5, 0.0, 0.3724], ["Ga", 0.6667, 0.3333, 0.3724], ["Ga", 0.8333, 0.6667, 0.3724], ["Ga", 0.8333, 0.1667, 0.3724], ["N", 0.1667, 0.6667, 0.3589], ["N", 0.3333, 1.0, 0.3589], ["N", 0.1667, 0.1667, 0.3589], ["N", 0.3333, 0.5, 0.3589], ["N", 0.5, 0.8333, 0.3589], ["N", 0.5, 0.3333, 0.3589], ["N", 0.6667, 0.6667, 0.3589], ["N", 0.8333, 1.0, 0.3589], ["N", 0.6667, 0.1667, 0.3589], ["N", 0.8333, 0.5, 0.3589], ["N", 0.0, 0.8333, 0.3589], ["N", 1.0, 0.3333, 0.3589], ["H", 0.3333, 1.0, 0.3374], ["H", 0.1667, 0.1667, 0.3374], ["H", 0.3333, 0.5, 0.3374], ["H", 0.5, 0.8333, 0.3374], ["H", 0.6667, 0.6667, 0.3374], ["H", 0.6667, 0.1667, 0.3374], ["H", 0.8333, 0.5, 0.3374], ["H", 0.0, 0.8333, 0.3374], ["H", 1.0, 0.3333, 0.3374], ["Ga", 0.9974, 0.4954, 0.9997], ["Ga", 0.1656, 0.8327, 0.0072], ["Ga", 0.0005, 0.0004, 0.9988], ["Ga", 0.1675, 0.3375, 0.0005], ["Ga", 0.3387, 0.668, 0.9994], ["Ga", 0.3323, 0.1678, 0.9993], ["Ga", 0.5001, 0.5005, 0.0004], ["Ga", 0.6688, 0.835, 0.0015], ["Ga", 0.503, 0.9993, 0.0005], ["Ga", 0.6658, 0.3323, 0.001], ["Ga", 0.8327, 0.6654, 0.0018], ["Ga", 0.8382, 0.169, 0.9978], ["N", 0.1673, 0.6645, 0.0121], ["N", 0.3341, 0.0005, 0.0134], ["N", 0.1671, 0.1677, 0.0126], ["N", 0.3345, 0.5016, 0.0141], ["N", 0.5021, 0.8355, 0.0141], ["N", 0.4993, 0.3329, 0.0133], ["N", 0.6665, 0.6665, 0.0145], ["N", 0.8357, 0.0028, 0.0132], ["N", 0.6701, 0.1675, 0.0129], ["N", 0.8325, 0.4977, 0.0141], ["N", 0.9999, 0.8335, 0.0148], ["N", 0.9994, 0.3337, 0.0142], ["Ga", 0.1667, 0.6642, 0.0551], ["Ga", 0.3354, 0.0021, 0.0554], ["Ga", 0.1667, 0.167, 0.0542], ["Ga", 0.3337, 0.5002, 0.0548], ["Ga", 0.5006, 0.8337, 0.055], ["Ga", 0.5001, 0.3339, 0.0547], ["Ga", 0.6662, 0.6665, 0.0552], ["Ga", 0.8339, 0.0012, 0.0544], ["Ga", 0.6684, 0.1672, 0.0544], ["Ga", 0.8332, 0.4993, 0.0551], ["Ga", 0.9984, 0.8338, 0.0559], ["Ga", 0.9995, 0.3326, 0.0548], ["N", 0.0, 0.5, 0.0682], ["N", 0.1667, 0.8333, 0.0682], ["N", 0.0, 0.0, 0.0682], ["N", 0.1667, 0.3333, 0.0682], ["N", 0.3333, 0.6667, 0.0682], ["N", 0.3333, 0.1667, 0.0682], ["N", 0.5, 0.5, 0.0682], ["N", 0.6667, 0.8333, 0.0682], ["N", 0.5, 0.0, 0.0682], ["N", 0.6667, 0.3333, 0.0682], ["N", 0.8333, 0.6667, 0.0682], ["N", 0.8333, 0.1667, 0.0682], ["Ga", 0.0, 0.5, 0.1095], ["Ga", 0.1667, 0.8333, 0.1095], ["Ga", 0.0, 0.0, 0.1095], ["Ga", 0.1667, 0.3333, 0.1095], ["Ga", 0.3333, 0.6667, 0.1095], ["Ga", 0.3333, 0.1667, 0.1095], ["Ga", 0.5, 0.5, 0.1095], ["Ga", 0.6667, 0.8333, 0.1095], ["Ga", 0.5, 0.0, 0.1095], ["Ga", 0.6667, 0.3333, 0.1095], ["Ga", 0.8333, 0.6667, 0.1095], ["Ga", 0.8333, 0.1667, 0.1095], ["N", 0.1667, 0.6667, 0.123], ["N", 0.3333, 1.0, 0.123], ["N", 0.1667, 0.1667, 0.123], ["N", 0.3333, 0.5, 0.123], ["N", 0.5, 0.8333, 0.123], ["N", 0.5, 0.3333, 0.123], ["N", 0.6667, 0.6667, 0.123], ["N", 0.8333, 1.0, 0.123], ["N", 0.6667, 0.1667, 0.123], ["N", 0.8333, 0.5, 0.123], ["N", 0.0, 0.8333, 0.123], ["N", 1.0, 0.3333, 0.123], ["Ga", 0.1667, 0.6667, 0.1642], ["Ga", 0.3333, 1.0, 0.1642], ["Ga", 0.1667, 0.1667, 0.1642], ["Ga", 0.3333, 0.5, 0.1642], ["Ga", 0.5, 0.8333, 0.1642], ["Ga", 0.5, 0.3333, 0.1642], ["Ga", 0.6667, 0.6667, 0.1642], ["Ga", 0.8333, 1.0, 0.1642], ["Ga", 0.6667, 0.1667, 0.1642], ["Ga", 0.8333, 0.5, 0.1642], ["Ga", 0.0, 0.8333, 0.1642], ["Ga", 1.0, 0.3333, 0.1642], ["N", 0.0, 0.5, 0.1777], ["N", 0.1667, 0.8333, 0.1777], ["N", 0.0, 0.0, 0.1777], ["N", 0.1667, 0.3333, 0.1777], ["N", 0.3333, 0.6667, 0.1777], ["N", 0.3333, 0.1667, 0.1777], ["N", 0.5, 0.5, 0.1777], ["N", 0.6667, 0.8333, 0.1777], ["N", 0.5, 0.0, 0.1777], ["N", 0.6667, 0.3333, 0.1777], ["N", 0.8333, 0.6667, 0.1777], ["N", 0.8333, 0.1667, 0.1777], ["Ga", 0.0, 0.5, 0.219], ["Ga", 0.1667, 0.8333, 0.219], ["Ga", 0.0, 0.0, 0.219], ["Ga", 0.1667, 0.3333, 0.219], ["Ga", 0.3333, 0.6667, 0.219], ["Ga", 0.3333, 0.1667, 0.219], ["Ga", 0.5, 0.5, 0.219], ["Ga", 0.6667, 0.8333, 0.219], ["Ga", 0.5, 0.0, 0.219], ["Ga", 0.6667, 0.3333, 0.219], ["Ga", 0.8333, 0.6667, 0.219], ["Ga", 0.8333, 0.1667, 0.219], ["N", 0.1667, 0.6667, 0.2324], ["N", 0.3333, 1.0, 0.2324], ["N", 0.1667, 0.1667, 0.2324], ["N", 0.3333, 0.5, 0.2324], ["N", 0.5, 0.8333, 0.2324], ["N", 0.5, 0.3333, 0.2324], ["N", 0.6667, 0.6667, 0.2324], ["N", 0.8333, 1.0, 0.2324], ["N", 0.6667, 0.1667, 0.2324], ["N", 0.8333, 0.5, 0.2324], ["N", 0.0, 0.8333, 0.2324], ["N", 1.0, 0.3333, 0.2324], ["H", 0.3333, 1.0, 0.2539], ["H", 0.1667, 0.1667, 0.2539], ["H", 0.3333, 0.5, 0.2539], ["H", 0.5, 0.8333, 0.2539], ["H", 0.6667, 0.6667, 0.2539], ["H", 0.6667, 0.1667, 0.2539], ["H", 0.8333, 0.5, 0.2539], ["H", 0.0, 0.8333, 0.2539], ["H", 1.0, 0.3333, 0.2539], ["Ba", 0.0828, 0.047, 0.8449], ["O", 0.2912, 0.6127, 0.6292], ["O", 0.2536, 0.6549, 0.8063], ["O", 0.0817, 0.5813, 0.6824], ["O", 0.2256, 0.5492, 0.8656], ["Ba", 0.5019, 0.9687, 0.7246], ["Ti", 0.0158, 0.3125, 0.9381], ["O", 0.3807, 0.6946, 0.9619], ["O", 0.0695, 0.2002, 0.9164], ["O", 0.3887, 0.6685, 0.7544], ["O", 0.6574, 0.3326, 0.9593], ["O", 0.6488, 0.0537, 0.8481], ["Ti", 0.7525, 0.739, 0.8803], ["O", 0.6446, 0.7774, 0.789], ["O", 0.6744, 0.0549, 0.6822], ["Ti", 0.5007, 0.6549, 0.9437], ["Ti", 0.9661, 0.6051, 0.7549], ["O", 0.2948, 0.8063, 0.6719], ["O", 0.4822, 0.1185, 0.908], ["O", 0.6515, 0.6848, 0.7372], ["O", 0.9882, 0.2556, 0.8508], ["O", 0.0018, 0.01, 0.6286], ["Ti", 0.8221, 0.8041, 0.9445], ["Ti", 0.9993, 0.1292, 0.7154], ["O", 0.3727, 0.9121, 0.7778], ["Ti", 0.9391, 0.8688, 0.659], ["O", 0.9607, 0.512, 0.8627], ["O", 0.9686, 0.2683, 0.709], ["O", 0.5118, 0.0229, 0.9618], ["N", 0.7828, 0.7789, 0.682], ["O", 0.0868, 0.8599, 0.673], ["Ba", 0.4428, 0.3898, 0.8949], ["Ti", 0.0145, 0.3908, 0.878], ["Ti", 0.6554, 0.0112, 0.6469], ["O", 0.7961, 0.3017, 0.8168], ["Ti", 0.3801, 0.3439, 0.8131], ["O", 0.3966, 0.5901, 0.9108], ["Ti", 0.2524, 0.7282, 0.774], ["O", 0.739, 0.8733, 0.8651], ["N", 0.7834, 0.5012, 0.7667], ["Ba", 0.8081, 0.5547, 0.8216], ["N", 0.5085, 0.5126, 0.6304], ["Ba", 0.8392, 0.3482, 0.6742], ["O", 0.9257, 0.7499, 0.8642], ["O", 0.2707, 0.3271, 0.6723], ["Ba", 0.1069, 0.3922, 0.7975], ["O", 0.1534, 0.3634, 0.9631], ["O", 0.8447, 0.0828, 0.8005], ["Ba", 0.1581, 0.992, 0.7606], ["Ba", 0.481, 0.0848, 0.8165], ["Ba", 0.4859, 0.7279, 0.8364], ["N", 0.495, 0.0177, 0.6324], ["Ti", 0.8257, 0.9303, 0.7809], ["O", 0.0844, 0.5301, 0.7555], ["Ti", 0.9806, 0.6528, 0.8854], ["O", 0.8797, 0.2824, 0.9021], ["O", 0.6278, 0.5864, 0.8616], ["N", 0.9876, 0.9643, 0.9603], ["O", 0.948, 0.9003, 0.7979], ["O", 0.3517, 0.1649, 0.9604], ["Ba", 0.2217, 0.488, 0.7154], ["O", 0.1089, 0.4838, 0.9132], ["Ti", 0.5961, 0.3685, 0.7669], ["Ti", 0.3347, 0.9771, 0.654], ["Ti", 0.5197, 0.6269, 0.7657], ["O", 0.3916, 0.0718, 0.6856], ["Ti", 0.2717, 0.6419, 0.8973], ["O", 0.4923, 0.5094, 0.9615], ["Ti", 0.6394, 0.6901, 0.653], ["O", 0.169, 0.2136, 0.7297], ["O", 0.1861, 0.8162, 0.6265], ["O", 0.2287, 0.196, 0.7985], ["Ti", 0.4981, 0.1591, 0.9452], ["O", 0.0297, 0.0681, 0.6787], ["N", 0.6503, 0.8397, 0.6334], ["O", 0.8051, 0.1672, 0.6303], ["O", 0.2358, 0.7987, 0.7291], ["O", 0.5339, 0.2063, 0.7489], ["N", 0.8326, 0.6547, 0.9622], ["O", 0.5465, 0.3409, 0.8058], ["O", 0.2948, 0.9808, 0.8562], ["Ti", 0.7674, 0.6568, 0.7128], ["O", 0.6734, 0.8198, 0.9623], ["Ti", 0.3523, 0.4869, 0.6478], ["O", 0.4825, 0.4381, 0.7559], ["Ti", 0.1185, 0.7502, 0.7003], ["O", 0.406, 0.514, 0.8019], ["O", 0.6923, 0.4898, 0.6971], ["Ti", 0.0714, 0.0407, 0.9256], ["O", 0.8967, 0.9986, 0.745], ["O", 0.6646, 0.7019, 0.9171], ["O", 0.9143, 0.8903, 0.9096], ["O", 0.0003, 0.5201, 0.63], ["O", 0.075, 0.7357, 0.7806], ["Ba", 0.6821, 0.0185, 0.9029], ["Ti", 0.8235, 0.4997, 0.946], ["O", 0.8265, 0.7151, 0.6319], ["Ti", 0.3134, 0.9484, 0.8907], ["O", 0.2078, 0.0251, 0.9074], ["Ti", 0.8109, 0.1659, 0.8311], ["O", 0.8637, 0.1865, 0.9592], ["O", 0.1669, 0.3177, 0.627], ["O", 0.9637, 0.4778, 0.9609], ["O", 0.4072, 0.8376, 0.8911], ["N", 0.9569, 0.7047, 0.7223], ["O", 0.3313, 0.303, 0.8492], ["Ba", 0.4373, 0.3018, 0.7052], ["O", 0.8334, 0.552, 0.9095], ["Ti", 0.1681, 0.6616, 0.646], ["Ti", 0.1555, 0.1728, 0.6488], ["O", 0.2856, 0.1262, 0.6329], ["O", 0.4615, 0.612, 0.6745], ["O", 0.1566, 0.7511, 0.8995]]}, "structure_after_r2scan": {"lattice_angstrom": [[9.567, 5.524, 0.0], [-9.567, 5.524, 0.0], [0.0, 0.0, 47.448]], "sites_fractional": [["Ga", 0.9993, 0.501, 0.5922], ["Ga", 0.1671, 0.8309, 0.5889], ["Ga", 0.9977, 0.9995, 0.5907], ["Ga", 0.1654, 0.3321, 0.589], ["Ga", 0.3314, 0.6623, 0.5901], ["Ga", 0.3259, 0.1597, 0.5929], ["Ga", 0.5034, 0.5029, 0.5913], ["Ga", 0.6637, 0.8346, 0.5936], ["Ga", 0.4949, 0.9997, 0.5931], ["Ga", 0.6641, 0.3311, 0.5851], ["Ga", 0.8322, 0.6757, 0.5941], ["Ga", 0.8329, 0.1678, 0.5921], ["N", 0.1651, 0.6624, 0.5765], ["N", 0.3325, 0.0013, 0.5773], ["N", 0.1658, 0.1649, 0.577], ["N", 0.3345, 0.4981, 0.5768], ["N", 0.4964, 0.8332, 0.5784], ["N", 0.4946, 0.3287, 0.5787], ["N", 0.6677, 0.6708, 0.5777], ["N", 0.831, 0.0005, 0.5781], ["N", 0.665, 0.1652, 0.5772], ["N", 0.8306, 0.504, 0.5795], ["N", 0.9999, 0.8329, 0.5779], ["N", 0.9977, 0.3342, 0.5781], ["Ga", 0.1669, 0.666, 0.5362], ["Ga", 0.334, 0.0008, 0.5367], ["Ga", 0.1667, 0.1659, 0.5365], ["Ga", 0.3338, 0.5002, 0.5363], ["Ga", 0.5, 0.8335, 0.5373], ["Ga", 0.4971, 0.3324, 0.5365], ["Ga", 0.6674, 0.6683, 0.5371], ["Ga", 0.8325, 0.9995, 0.5372], ["Ga", 0.6663, 0.1645, 0.5362], ["Ga", 0.8349, 0.503, 0.5369], ["Ga", 0.9996, 0.8332, 0.5369], ["Ga", 0.9993, 0.3333, 0.5369], ["N", 0.0, 0.5, 0.5231], ["N", 0.1667, 0.8333, 0.5231], ["N", 0.0, 0.0, 0.5231], ["N", 0.1667, 0.3333, 0.5231], ["N", 0.3333, 0.6667, 0.5231], ["N", 0.3333, 0.1667, 0.5231], ["N", 0.5, 0.5, 0.5231], ["N", 0.6667, 0.8333, 0.5231], ["N", 0.5, 0.0, 0.5231], ["N", 0.6667, 0.3333, 0.5231], ["N", 0.8333, 0.6667, 0.5231], ["N", 0.8333, 0.1667, 0.5231], ["Ga", 0.0, 0.5, 0.4819], ["Ga", 0.1667, 0.8333, 0.4819], ["Ga", 0.0, 0.0, 0.4819], ["Ga", 0.1667, 0.3333, 0.4819], ["Ga", 0.3333, 0.6667, 0.4819], ["Ga", 0.3333, 0.1667, 0.4819], ["Ga", 0.5, 0.5, 0.4819], ["Ga", 0.6667, 0.8333, 0.4819], ["Ga", 0.5, 0.0, 0.4819], ["Ga", 0.6667, 0.3333, 0.4819], ["Ga", 0.8333, 0.6667, 0.4819], ["Ga", 0.8333, 0.1667, 0.4819], ["N", 0.1667, 0.6667, 0.4684], ["N", 0.3333, 1.0, 0.4684], ["N", 0.1667, 0.1667, 0.4684], ["N", 0.3333, 0.5, 0.4684], ["N", 0.5, 0.8333, 0.4684], ["N", 0.5, 0.3333, 0.4684], ["N", 0.6667, 0.6667, 0.4684], ["N", 0.8333, 1.0, 0.4684], ["N", 0.6667, 0.1667, 0.4684], ["N", 0.8333, 0.5, 0.4684], ["N", 0.0, 0.8333, 0.4684], ["N", 1.0, 0.3333, 0.4684], ["Ga", 0.1667, 0.6667, 0.4271], ["Ga", 0.3333, 1.0, 0.4271], ["Ga", 0.1667, 0.1667, 0.4271], ["Ga", 0.3333, 0.5, 0.4271], ["Ga", 0.5, 0.8333, 0.4271], ["Ga", 0.5, 0.3333, 0.4271], ["Ga", 0.6667, 0.6667, 0.4271], ["Ga", 0.8333, 1.0, 0.4271], ["Ga", 0.6667, 0.1667, 0.4271], ["Ga", 0.8333, 0.5, 0.4271], ["Ga", 0.0, 0.8333, 0.4271], ["Ga", 1.0, 0.3333, 0.4271], ["N", 0.0, 0.5, 0.4136], ["N", 0.1667, 0.8333, 0.4136], ["N", 0.0, 0.0, 0.4136], ["N", 0.1667, 0.3333, 0.4136], ["N", 0.3333, 0.6667, 0.4136], ["N", 0.3333, 0.1667, 0.4136], ["N", 0.5, 0.5, 0.4136], ["N", 0.6667, 0.8333, 0.4136], ["N", 0.5, 0.0, 0.4136], ["N", 0.6667, 0.3333, 0.4136], ["N", 0.8333, 0.6667, 0.4136], ["N", 0.8333, 0.1667, 0.4136], ["Ga", 0.0, 0.5, 0.3724], ["Ga", 0.1667, 0.8333, 0.3724], ["Ga", 0.0, 0.0, 0.3724], ["Ga", 0.1667, 0.3333, 0.3724], ["Ga", 0.3333, 0.6667, 0.3724], ["Ga", 0.3333, 0.1667, 0.3724], ["Ga", 0.5, 0.5, 0.3724], ["Ga", 0.6667, 0.8333, 0.3724], ["Ga", 0.5, 0.0, 0.3724], ["Ga", 0.6667, 0.3333, 0.3724], ["Ga", 0.8333, 0.6667, 0.3724], ["Ga", 0.8333, 0.1667, 0.3724], ["N", 0.1667, 0.6667, 0.3589], ["N", 0.3333, 1.0, 0.3589], ["N", 0.1667, 0.1667, 0.3589], ["N", 0.3333, 0.5, 0.3589], ["N", 0.5, 0.8333, 0.3589], ["N", 0.5, 0.3333, 0.3589], ["N", 0.6667, 0.6667, 0.3589], ["N", 0.8333, 1.0, 0.3589], ["N", 0.6667, 0.1667, 0.3589], ["N", 0.8333, 0.5, 0.3589], ["N", 0.0, 0.8333, 0.3589], ["N", 1.0, 0.3333, 0.3589], ["H", 0.3333, 1.0, 0.3374], ["H", 0.1667, 0.1667, 0.3374], ["H", 0.3333, 0.5, 0.3374], ["H", 0.5, 0.8333, 0.3374], ["H", 0.6667, 0.6667, 0.3374], ["H", 0.6667, 0.1667, 0.3374], ["H", 0.8333, 0.5, 0.3374], ["H", 0.0, 0.8333, 0.3374], ["H", 1.0, 0.3333, 0.3374], ["Ga", 0.9992, 0.4956, 0.9996], ["Ga", 0.1666, 0.8333, 0.0065], ["Ga", 0.0015, 0.0006, 0.9991], ["Ga", 0.1684, 0.3369, 0.0001], ["Ga", 0.3408, 0.6683, 0.9984], ["Ga", 0.3333, 0.168, 0.9993], ["Ga", 0.5019, 0.5012, 0.9996], ["Ga", 0.6708, 0.8353, 0.0013], ["Ga", 0.5041, 0.9997, 0.0003], ["Ga", 0.667, 0.3326, 0.0006], ["Ga", 0.8337, 0.6649, 0.0019], ["Ga", 0.839, 0.1694, 0.9977], ["N", 0.1695, 0.6654, 0.0119], ["N", 0.3353, 0.0007, 0.0135], ["N", 0.1685, 0.1679, 0.0129], ["N", 0.3363, 0.502, 0.0136], ["N", 0.5033, 0.8354, 0.0139], ["N", 0.5009, 0.3337, 0.0132], ["N", 0.6676, 0.6665, 0.0146], ["N", 0.8367, 0.0035, 0.0134], ["N", 0.6708, 0.168, 0.013], ["N", 0.8339, 0.4972, 0.0142], ["N", 0.0008, 0.8331, 0.015], ["N", 0.0009, 0.3339, 0.0142], ["Ga", 0.1672, 0.6644, 0.0547], ["Ga", 0.3353, 0.002, 0.0552], ["Ga", 0.1667, 0.167, 0.0541], ["Ga", 0.3338, 0.5001, 0.0544], ["Ga", 0.5005, 0.8335, 0.0547], ["Ga", 0.5003, 0.3341, 0.0544], ["Ga", 0.666, 0.6663, 0.055], ["Ga", 0.8339, 0.0013, 0.0543], ["Ga", 0.6685, 0.1673, 0.0542], ["Ga", 0.8332, 0.4992, 0.055], ["Ga", 0.9986, 0.8337, 0.0558], ["Ga", 0.9995, 0.3325, 0.0546], ["N", 0.0, 0.5, 0.0682], ["N", 0.1667, 0.8333, 0.0682], ["N", 0.0, 0.0, 0.0682], ["N", 0.1667, 0.3333, 0.0682], ["N", 0.3333, 0.6667, 0.0682], ["N", 0.3333, 0.1667, 0.0682], ["N", 0.5, 0.5, 0.0682], ["N", 0.6667, 0.8333, 0.0682], ["N", 0.5, 0.0, 0.0682], ["N", 0.6667, 0.3333, 0.0682], ["N", 0.8333, 0.6667, 0.0682], ["N", 0.8333, 0.1667, 0.0682], ["Ga", 0.0, 0.5, 0.1095], ["Ga", 0.1667, 0.8333, 0.1095], ["Ga", 0.0, 0.0, 0.1095], ["Ga", 0.1667, 0.3333, 0.1095], ["Ga", 0.3333, 0.6667, 0.1095], ["Ga", 0.3333, 0.1667, 0.1095], ["Ga", 0.5, 0.5, 0.1095], ["Ga", 0.6667, 0.8333, 0.1095], ["Ga", 0.5, 0.0, 0.1095], ["Ga", 0.6667, 0.3333, 0.1095], ["Ga", 0.8333, 0.6667, 0.1095], ["Ga", 0.8333, 0.1667, 0.1095], ["N", 0.1667, 0.6667, 0.123], ["N", 0.3333, 1.0, 0.123], ["N", 0.1667, 0.1667, 0.123], ["N", 0.3333, 0.5, 0.123], ["N", 0.5, 0.8333, 0.123], ["N", 0.5, 0.3333, 0.123], ["N", 0.6667, 0.6667, 0.123], ["N", 0.8333, 1.0, 0.123], ["N", 0.6667, 0.1667, 0.123], ["N", 0.8333, 0.5, 0.123], ["N", 0.0, 0.8333, 0.123], ["N", 1.0, 0.3333, 0.123], ["Ga", 0.1667, 0.6667, 0.1642], ["Ga", 0.3333, 1.0, 0.1642], ["Ga", 0.1667, 0.1667, 0.1642], ["Ga", 0.3333, 0.5, 0.1642], ["Ga", 0.5, 0.8333, 0.1642], ["Ga", 0.5, 0.3333, 0.1642], ["Ga", 0.6667, 0.6667, 0.1642], ["Ga", 0.8333, 1.0, 0.1642], ["Ga", 0.6667, 0.1667, 0.1642], ["Ga", 0.8333, 0.5, 0.1642], ["Ga", 0.0, 0.8333, 0.1642], ["Ga", 1.0, 0.3333, 0.1642], ["N", 0.0, 0.5, 0.1777], ["N", 0.1667, 0.8333, 0.1777], ["N", 0.0, 0.0, 0.1777], ["N", 0.1667, 0.3333, 0.1777], ["N", 0.3333, 0.6667, 0.1777], ["N", 0.3333, 0.1667, 0.1777], ["N", 0.5, 0.5, 0.1777], ["N", 0.6667, 0.8333, 0.1777], ["N", 0.5, 0.0, 0.1777], ["N", 0.6667, 0.3333, 0.1777], ["N", 0.8333, 0.6667, 0.1777], ["N", 0.8333, 0.1667, 0.1777], ["Ga", 0.0, 0.5, 0.219], ["Ga", 0.1667, 0.8333, 0.219], ["Ga", 0.0, 0.0, 0.219], ["Ga", 0.1667, 0.3333, 0.219], ["Ga", 0.3333, 0.6667, 0.219], ["Ga", 0.3333, 0.1667, 0.219], ["Ga", 0.5, 0.5, 0.219], ["Ga", 0.6667, 0.8333, 0.219], ["Ga", 0.5, 0.0, 0.219], ["Ga", 0.6667, 0.3333, 0.219], ["Ga", 0.8333, 0.6667, 0.219], ["Ga", 0.8333, 0.1667, 0.219], ["N", 0.1667, 0.6667, 0.2324], ["N", 0.3333, 1.0, 0.2324], ["N", 0.1667, 0.1667, 0.2324], ["N", 0.3333, 0.5, 0.2324], ["N", 0.5, 0.8333, 0.2324], ["N", 0.5, 0.3333, 0.2324], ["N", 0.6667, 0.6667, 0.2324], ["N", 0.8333, 1.0, 0.2324], ["N", 0.6667, 0.1667, 0.2324], ["N", 0.8333, 0.5, 0.2324], ["N", 0.0, 0.8333, 0.2324], ["N", 1.0, 0.3333, 0.2324], ["H", 0.3333, 1.0, 0.2539], ["H", 0.1667, 0.1667, 0.2539], ["H", 0.3333, 0.5, 0.2539], ["H", 0.5, 0.8333, 0.2539], ["H", 0.6667, 0.6667, 0.2539], ["H", 0.6667, 0.1667, 0.2539], ["H", 0.8333, 0.5, 0.2539], ["H", 0.0, 0.8333, 0.2539], ["H", 1.0, 0.3333, 0.2539], ["Ba", 0.1011, 0.0605, 0.8454], ["O", 0.3008, 0.6163, 0.6291], ["O", 0.2696, 0.6616, 0.8074], ["O", 0.0978, 0.5837, 0.6826], ["O", 0.2343, 0.5593, 0.8667], ["Ba", 0.5112, 0.9713, 0.7251], ["Ti", 0.0167, 0.308, 0.9378], ["O", 0.3849, 0.6937, 0.961], ["O", 0.0593, 0.1873, 0.9163], ["O", 0.406, 0.675, 0.7552], ["O", 0.6612, 0.3339, 0.9595], ["O", 0.6636, 0.0661, 0.8482], ["Ti", 0.7774, 0.7599, 0.8801], ["O", 0.6633, 0.7856, 0.79], ["O", 0.682, 0.0658, 0.6824], ["Ti", 0.5104, 0.6597, 0.943], ["Ti", 0.982, 0.6036, 0.7538], ["O", 0.3053, 0.8112, 0.6717], ["O", 0.4947, 0.1256, 0.9086], ["O", 0.6665, 0.6886, 0.7378], ["O", 0.0051, 0.2643, 0.8532], ["O", 0.0108, 0.0167, 0.6291], ["Ti", 0.8301, 0.8048, 0.9447], ["Ti", 0.0149, 0.1318, 0.7165], ["O", 0.3833, 0.916, 0.7778], ["Ti", 0.9508, 0.8759, 0.6597], ["O", 0.971, 0.5195, 0.864], ["O", 0.983, 0.2699, 0.7104], ["O", 0.5126, 0.0229, 0.9619], ["N", 0.7936, 0.7846, 0.6821], ["O", 0.1006, 0.8661, 0.6726], ["Ba", 0.4854, 0.4086, 0.8936], ["Ti", 0.0292, 0.4013, 0.8792], ["Ti", 0.662, 0.0187, 0.6472], ["O", 0.8307, 0.3148, 0.8166], ["Ti", 0.4041, 0.3546, 0.814], ["O", 0.4127, 0.5921, 0.9098], ["Ti", 0.2656, 0.7304, 0.7747], ["O", 0.7741, 0.9006, 0.8654], ["N", 0.8007, 0.4999, 0.7655], ["Ba", 0.8417, 0.5802, 0.8197], ["N", 0.5191, 0.5172, 0.6305], ["Ba", 0.8509, 0.355, 0.6764], ["O", 0.946, 0.7613, 0.864], ["O", 0.2835, 0.331, 0.6727], ["Ba", 0.1236, 0.3969, 0.799], ["O", 0.156, 0.3554, 0.9627], ["O", 0.8759, 0.0894, 0.8033], ["Ba", 0.1754, 0.995, 0.7619], ["Ba", 0.4939, 0.0911, 0.8166], ["Ba", 0.5023, 0.7366, 0.8373], ["N", 0.5027, 0.0256, 0.6323], ["Ti", 0.8461, 0.9352, 0.7827], ["O", 0.1045, 0.5327, 0.756], ["Ti", 0.9923, 0.6612, 0.8864], ["O", 0.8898, 0.2953, 0.904], ["O", 0.6508, 0.6105, 0.8607], ["N", 0.9928, 0.9647, 0.9609], ["O", 0.9646, 0.8979, 0.7991], ["O", 0.3522, 0.1641, 0.9607], ["Ba", 0.2381, 0.4911, 0.7163], ["O", 0.1252, 0.4836, 0.9146], ["Ti", 0.6116, 0.3713, 0.7678], ["Ti", 0.341, 0.9815, 0.6544], ["Ti", 0.5378, 0.634, 0.7666], ["O", 0.3967, 0.0753, 0.6861], ["Ti", 0.2841, 0.6462, 0.8989], ["O", 0.504, 0.5143, 0.9608], ["Ti", 0.6505, 0.6977, 0.6528], ["O", 0.1861, 0.2173, 0.7299], ["O", 0.197, 0.8195, 0.6263], ["O", 0.2548, 0.2025, 0.7996], ["Ti", 0.5008, 0.1607, 0.9456], ["O", 0.042, 0.0721, 0.6793], ["N", 0.6563, 0.8457, 0.6335], ["O", 0.8111, 0.1727, 0.6302], ["O", 0.2447, 0.7996, 0.7294], ["O", 0.5422, 0.2068, 0.7503], ["N", 0.8354, 0.6531, 0.9625], ["O", 0.5719, 0.3524, 0.8072], ["O", 0.3084, 0.9824, 0.857], ["Ti", 0.7781, 0.658, 0.7123], ["O", 0.6805, 0.8205, 0.9626], ["Ti", 0.3639, 0.4922, 0.6483], ["O", 0.4994, 0.443, 0.7574], ["Ti", 0.1317, 0.7545, 0.7], ["O", 0.425, 0.5232, 0.803], ["O", 0.7002, 0.4931, 0.6958], ["Ti", 0.0823, 0.0411, 0.9262], ["O", 0.9185, 0.0027, 0.7469], ["O", 0.6789, 0.7218, 0.9163], ["O", 0.9351, 0.8819, 0.9106], ["O", 0.0086, 0.5249, 0.6303], ["O", 0.0848, 0.733, 0.7805], ["Ba", 0.6945, 0.0301, 0.9031], ["Ti", 0.8293, 0.5001, 0.946], ["O", 0.8322, 0.7221, 0.6317], ["Ti", 0.3249, 0.9505, 0.8916], ["O", 0.2215, 0.0306, 0.9082], ["Ti", 0.8309, 0.1741, 0.8322], ["O", 0.8624, 0.1866, 0.9593], ["O", 0.1796, 0.3236, 0.6274], ["O", 0.9696, 0.48, 0.9609], ["O", 0.4211, 0.843, 0.8929], ["N", 0.9661, 0.6993, 0.7209], ["O", 0.3561, 0.3146, 0.8502], ["Ba", 0.4472, 0.305, 0.7069], ["O", 0.8392, 0.557, 0.9098], ["Ti", 0.1778, 0.6642, 0.6462], ["Ti", 0.1676, 0.1781, 0.6495], ["O", 0.2935, 0.1298, 0.6325], ["O", 0.4734, 0.6173, 0.6747], ["O", 0.1678, 0.7543, 0.901]]}, "definitions": "The barrier for holes is the channel's valence edge less the insulator's, and that for electrons is the insulator's conduction edge less the channel's. By our own rule, the glass's valence edge passes over one filled level for every 20 anions, which in oxides usually puts it 0.2 to 0.7 eV under the highest, and with nitrogen can put it further. Its conduction edge passes over up to as many empty levels that are spread over fewer than ten atoms.", "run_times": ["r²SCAN and HSE06 on the channel's crystal (4 atoms): 11 s on 16 vCPUs (Intel Xeon).", "melt, quench and vibrations of the glass with PET-MAD, 6 runs (97 atoms): 1,449 to 1,665 s each on 4 vCPUs (AMD EPYC).", "r²SCAN relaxation of the glass in the DFT code, 6 runs (97 atoms): 287 to 1,271 s each on 16 vCPUs (Intel Xeon).", "levels of the glass in the DFT code, once with HSE06 and twice with dielectric-dependent PBE0, 6 runs (97 atoms): 453 to 743 s each on 16 vCPUs (Intel Xeon).", "melt and quench of the insulator on the channel with PET-MAD, 10 runs (281 atoms): 1,056 to 3,447 s each on 16 vCPUs (AMD EPYC).", "r²SCAN relaxation of the stack in the DFT code, 10 runs (371 atoms): 430 to 963 s each on 16 vCPUs (Intel Xeon)."]}